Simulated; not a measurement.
{"formula": "Ga2SnF8", "space_group": "P-3m1", "property": "band gap under pressure", "method": {"name": "r²SCAN, from cells of slightly less and more volume with the shape and atoms relaxed, at 0 K", "program": "dft", "known_error": "In our tests of r²SCAN on nine mostly stiff crystals without moments, the gap's dE/d ln V was on average 1.0 eV from the measured one and its dE/dP 7 meV per GPa, though a soft crystal's error per GPa can be many times that."}, "notes": ["The slopes leave out spin–orbit coupling, which can change them.", "The remaining notes are on the crystal's structure and ground state.", "The gap of a halide in r²SCAN is typically 25 to 35% too narrow, by our tests."], "caution": "Some of these results are doubtful; see the notes after them.", "structure": {"cell": {"a": 6.868, "c": 3.85}, "sites": [["Ga", "2d", "1/3", "2/3", 0.2596], ["Sn", "1a", 0, 0, 0], ["F", "2d", "1/3", "2/3", 0.7593], ["F", "6i", 0.1821, 0.8179, 0.2604]], "relaxed_in": "r²SCAN", "starting_structure": "a calculated one from the Alexandria database"}, "values": {"gap_slope_with_pressure_meV_per_GPa": -10.9, "gap_slope_with_log_volume_eV": 0.75, "least_direct_gap_slope_with_log_volume_eV": 0.22, "hydrostatic_bulk_modulus_GPa": 69.4}, "ground_state": {"method": "r²SCAN", "program": "dft", "energy_above_hull_meV_per_atom": 131, "band_gap_eV": 3.09, "band_gap_with_spin_orbit_eV": 3.06, "magnetic_order": "none"}, "notes_on_the_results": {"notes": ["With 2% less and more volume (steps of 0.02 in ln V), and the shape and atoms relaxed, the pressure changes by +1.46 and −1.31 GPa, which is a bulk modulus of 69.4 GPa. Each 1% of volume changes a by 0.37% and c by 0.25%.", "The r²SCAN gap changes by −17 meV when squeezed and by +13 meV when stretched, so dE/d ln V is 0.75 eV and dE/dP is −10.9 meV per GPa.", "The least direct gap changes by −7 meV when squeezed and by +2 meV when stretched, so its dE/d ln V is 0.22 eV and its dE/dP is −3.1 meV per GPa. The two sides differ, so that slope is rough.", "A slope of under 1 eV in the volume is within the method's error, so even its sign is unsure."]}, "run_times": {"this_property": ["r²SCAN relaxation in a fixed cell, 5 runs (11 atoms, 288 k-points): from 6 s (2 steps) to 9 s (5 steps) on 16 vCPUs (AMD EPYC), summing to 36 s.", "r²SCAN single point with band energies, 3 runs (11 atoms, 72 k-points, bands at 26 k-points): 4 to 6 s each on 4 vCPUs (AMD EPYC), summing to 15 s.", "Together these used 11 vCPU-minutes."]}}